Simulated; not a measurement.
{"formula": "Sr2CaZn2Ge2", "space_group": "R-3m", "property": "Bader charges", "method": {"name": "r²SCAN+rVV10, with Bader's analysis of the density", "program": "our DFT code", "known_error": "In our tests on over 100 crystals, our DFT code's and VASP's mean charges of an element differed by 0.01 e in the median, and by about 0.3 e at most, in perchlorates, where our DFT code's match a calculation with all the electrons."}, "notes": ["A Bader charge is not an oxidation state: in a salt it's usually smaller, and in an alloy it also counts how the atoms share the space.", "Our own script averages the atoms' charges, and gives any maximum of the density on a bond between two like atoms of a non-metal or metalloid to those atoms.", "Electrons between the atoms, as in an electride, count as an atom's unless the density has a maximum there."], "structure": {"cell": {"a": 4.28, "c": 36.688}, "sites": [["Sr", "6c", 0, 0, 0.116], ["Ca", "3a", 0, 0, 0], ["Zn", "6c", 0, 0, 0.3887], ["Ge", "6c", 0, 0, 0.2772]], "relaxed_in": "r²SCAN+rVV10", "starting_structure": "a calculated one from the Alexandria database"}, "values": {"mean_charges_e": {"Sr": 1.1, "Ca": 1.41, "Zn": -0.23, "Ge": -1.31}, "mean_basin_volumes_Å3": {"Sr": 29.9, "Ca": 14.4, "Zn": 21.1, "Ge": 31.7}, "electrons_outside_the_atoms_per_formula_unit": 0.53}, "ground_state": {"method": "r²SCAN+rVV10", "program": "our DFT code", "energy_above_hull_meV_per_atom": 88, "magnetic_order": "none"}, "notes_on_the_results": {"notes": ["The density has maxima away from the nuclei, whose 0.53 electrons per formula unit belong to no atom.", "The basins leave out 7% of the cell, where the density is under 0.001 electrons per bohr³ or belongs to no atom."]}, "run_times": {"this_property": ["Our DFT code, r²SCAN+rVV10 single point with Bader charges (7 atoms, 578 k-points): 34 s on 4 vCPUs (AMD EPYC)."]}}